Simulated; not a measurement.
{"formula": "AgMgVO4", "space_group": "Pnma", "property": "point defect", "of": {"defect": "Mg vacancy"}, "method": {"name": "HSE06 supercell at one k-point, with the atoms held where r²SCAN left them after a search in PBEsol, and corrected for its size", "program": "VASP 6.6.1, with our DFT code for the band gap and the permittivities, and pydefect 0.10.1 for the correction", "known_error": "This sort of defect wasn't checked systematically, but donors' levels deeper than 0.1 eV were 0.3 eV from measured ones on average, and anion vacancies' 0.5 eV; it binds localised holes less deeply than our study in r²SCAN, by up to 2 eV in the widest gaps."}, "notes": ["Charges from +2 to −2 were calculated, in a supercell of 112 atoms whose images lie 11.6 Å apart. There, at one mean-value k-point, away from Γ, VASP relaxed 34 defect structures with PBEsol, and then, with r²SCAN, the best at each charge that the defect held. A relaxation stops, often at its first step in the second functional, once it is predicted to gain under 4 meV more in the first or 8 meV in the second, and that gain is counted. One that runs out of steps may have up to 50 meV left. The size correction (after Kumagai and Oba) uses a static permittivity of 13 to 30 by axis.", "The remaining notes are on the crystal's structure and ground state.", "r²SCAN puts Cu's and Ag's filled d levels too high, so such a compound's gap is typically 0.8 to 1.5 eV too narrow, and can close."], "caution": "Some of these results are doubtful; see the notes after them.", "structure": {"cell": {"a": 9.408, "b": 6.705, "c": 5.315}, "sites": [["Ag", "4c", 0.1507, 0.25, 0.4973], ["Mg", "4a", 0, 0, 0], ["V", "4c", 0.3218, 0.25, 0.023], ["O", "4c", 0.1348, 0.25, 0.0584], ["O", "4c", 0.3841, 0.25, 0.7141], ["O", "8d", 0.1144, 0.5516, 0.6833]], "relaxed_in": "r²SCAN", "starting_structure": "a calculated one from the Materials Project"}, "values": {"stable_charges": null, "transition_levels": null}, "ground_state": {"method": "r²SCAN", "program": "our DFT code", "energy_above_hull_meV_per_atom": 11, "magnetic_order": "none"}, "notes_on_the_results": {"notes": ["VASP then ran HSE06 on five of the defect's structures and on the perfect cell, with the atoms held. Those are the states that were stable in r²SCAN or might become so, and the hybrid hasn't tested any other charge. The valence-band top is the perfect cell's highest level, moved by r²SCAN's step from its k-point to the true top, and the gap of 3.8 eV is HSE06's by our DFT code.", "Its levels in HSE06 aren't settled, since not every run finished soundly.", "Counting from the valence-band top, the study from r²SCAN's energies, in the same gap, has (0/−1) not settled; (−1/−2) at 1.09 eV. That study's energy at a charge of −1 isn't plain r²SCAN's, whose self-interaction tends to spread a carrier. The trapped hole's energy is taken from its orbital, as calculated in the same structure without that carrier.", "These further numbers aren't settled. By HSE06's own states, at +2, 0, −1 and −2, (0/−1) lies 0.42 eV above the valence-band top, and (−1/−2) lies 0.80 eV above the valence-band top."]}, "run_times": {"this_property": ["Our DFT code, r²SCAN single point (28 atoms, 36 k-points): 16 s on 4 vCPUs (AMD EPYC).", "Our DFT code, HSE06 single point with band energies (28 atoms, 32 k-points, bands at 3 k-points): 2.3 min on 16 vCPUs (AMD EPYC).", "Our DFT code, r²SCAN single point with band energies (28 atoms, 64 k-points, bands at 4 k-points): 22 s on 4 vCPUs (AMD EPYC).", "Our DFT code, r²SCAN DFPT Γ-point phonons, permittivity and Born charges with their ground state (28 atoms, 48 k-points, further k-points of its own for the field's response): 2.2 min on 16 vCPUs (AMD EPYC).", "pydefect, finite-size charge corrections, 32 runs: 2 to 6 s each on 4 vCPUs, summing to 97 s.", "Its runs, timed or not, include those on the perfect crystal, and the semilocal search for the defect's structures."]}}